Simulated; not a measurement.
{"formula": "HgZnS2", "space_group": "P-4m2", "property": "point defect", "of": {"defect": "interstitial S"}, "method": {"name": "r²SCAN supercell at one k-point, searched from several starting structures in PBEsol, corrected for its size, and set against HSE06's band edges", "program": "VASP 6.6.1, with our DFT code for the band edges and the permittivity, and pydefect 0.10.1 for the correction"}, "notes": ["Charges from +4 to −2 were calculated, in a supercell of 48 atoms whose images lie 10.6 Å apart. There, at one mean-value k-point, away from Γ, VASP relaxed 25 defect structures with PBEsol, and then, with r²SCAN, the best at each charge that the defect held. A relaxation stops, often at its first step in the second functional, once it is predicted to gain under 4 meV more in the first or 8 meV in the second, and that gain is counted. One that runs out of steps may have up to 50 meV left. The size correction (after Kumagai and Oba) uses a static permittivity of 11.9 to 17.4 by axis."], "caution": "Some of these results are doubtful; see the notes after them.", "values": {"host_band_gap_eV": 1.54, "stable_charges": [1, 0], "transition_levels": [{"charges": "+1/0", "above_valence_band_eV": 0.7, "below_conduction_band_eV": 0.84}], "formation_energy_with_fermi_level_at_valence_band_top_eV": {"+4": 1.21, "+3": 1.36, "+2": 0.98, "+1": 0.91, "0": 1.61}, "formation_energy_with_fermi_level_in_mid_gap_eV": 1.61, "growth_for_these_energies": {"favours_the_defect": "most", "chemical_potentials_from_elements_at_0_K_eV": {"S": 0.0}, "in_equilibrium_with": ["the phases into which the crystal would decompose, in its place", "elemental S"]}, "opposite_growth": {"chemical_potentials_from_elements_at_0_K_eV": {"S": -0.48}, "in_equilibrium_with": ["the phases into which the crystal would decompose, in its place", "elemental Hg", "solid HgS from the Materials Project"], "adds_to_formation_energy_eV": 0.48}, "unpaired_electrons": {"+1": 1, "0": 0}, "capture_of_a_carrier": {"charge_before": 1, "captures": "electron", "zero_phonon_line_eV": 0.84, "relaxation_energy_eV": 0.45, "mean_phonon_energy_meV": 42, "huang_rhys_factor": null, "classical_barrier_to_nonradiative_capture_eV": 0.08, "emission_peak_if_radiative_eV": null, "emission_width_at_300_K_eV": null}}, "structure": {"cell": {"a": 3.963, "c": 5.744}, "sites": [["Hg", "1a", 0, 0, 0], ["Zn", "1c", 0.5, 0.5, 0.5], ["S", "2g", 0, 0.5, 0.28]], "relaxed_in": "r²SCAN", "starting_structure": "a calculated one from the Open Quantum Materials Database"}, "ground_state": {"method": "r²SCAN", "program": "our DFT code", "energy_above_hull_meV_per_atom": 34, "magnetic_order": "none"}, "notes_on_the_results": {"notes": ["Aligned by the mean electrostatic potential, HSE06's valence-band top lies 0.38 eV below r²SCAN's, and its conduction-band bottom 0.24 eV above r²SCAN's, whose gap is 0.91 eV with the supercell's settings. These values leave out spin–orbit coupling, which narrows the ground state's gap by 0.02 eV. Unless it is said below, a deep level stays put while those edges move, so its depth changes by that edge's shift.", "At a charge of 0, it has 1 S at 2.10 Å and 1 Zn at 2.25 Å, and one S atom has moved 1.1 Å away from it. At a charge of +1, with one unpaired electron and 85% of the atoms' spin on two S, it has 1 S at 2.00 Å and 1 Zn at 2.32 Å, and one S atom has moved 1.1 Å away from it.", "At a charge of +2 it or the atoms near it can rearrange, but the best such structure that was found misses being stable by 0.07 eV where it comes nearest: it has 2 S at 2.07 to 2.11 Å, and one Hg atom has moved 0.9 Å away from it.", "These energies put the crystal 34 meV per atom above its competing phases of other formulas, so it is taken as level with them, which narrows the chemical potentials' range or fixes them.", "At a charge of +1 the defect can capture an electron from the conduction-band bottom, which frees 0.84 eV. The atoms then move, by 4.6 amu^½ Å in mass-weighted distance, and give 0.45 eV to phonons, so the emission peaks at 0.39 eV. Of that relaxation, 0.16 eV is the correction for the cell's size, mostly for the ions' polarisation beyond it. The motion and its forces are only those within the cell. By the forces that set off that motion, the phonons' mean energy is 42 meV, and so the Huang–Rhys factor is 11. That makes the band 0.32 eV wide at half its height in the cold, and 0.39 eV at 300 K. The two states' parabolas cross 0.08 eV up, which is the classical barrier to capture without light. Any error in HSE06's gap passes into these energies. Stiff modes rule the phonons' mean energy, and far softer ones the atoms' motion, so that Huang–Rhys factor can't be trusted. By these energies so much of what the capture frees goes to phonons that it would hardly give light, so its peak and width are only for information. In our tests in GaN, this method's emission peaks were 0.15 to 0.9 eV too low.", "With the Fermi level at the valence-band top, the formation energy is 4.77 eV at a charge of −1 and 6.16 eV at −2. By these runs those charges are never stable, and in a larger cell the defect may not keep them.", "The size correction reaches 2.4 eV, so the energy at a charge of +4 is less sure. Each charge's spin was chosen at a k-point that splits degenerate levels, and in PBEsol unless another came close there, so a higher one may be the true one. Only its likeliest places were calculated, so a lower one may have been missed. Only the nearest neighbours are listed, so longer bonds may be left out.", "The remaining notes are on the crystal's structure and ground state.", "Learned potentials relaxed some other structures of this formula and put them higher, and DFT didn't calculate them, so one may still be lower.", "Without spin–orbit coupling, a narrow gap in r²SCAN of a compound of Sb, Te, Hg or Tl can be too wide as well as too narrow."], "on_the_method": {"known_error": "This sort of defect wasn't checked systematically, but donors' levels deeper than 0.1 eV were 0.4 eV from measured ones on average, and anion vacancies' 0.6 eV; formation energies were 0.5 eV off for Schottky and Frenkel pairs, nearly all in halides, and a like calculation of neutral oxygen vacancies was 0.8 eV off."}}, "run_times": {"this_property": ["Our DFT code, r²SCAN single point (4 atoms, 96 k-points): 6 s on 4 vCPUs (AMD EPYC).", "Our DFT code, HSE06 single point with band energies (4 atoms, 245 k-points, bands at 2 k-points): 23 s on 16 vCPUs (AMD EPYC).", "Our DFT code, r²SCAN single point with band energies (4 atoms, 216 k-points, bands at 4 k-points): 6 s on 4 vCPUs (AMD EPYC).", "Our DFT code, r²SCAN DFPT Γ-point phonons, permittivity and Born charges with their ground state (4 atoms, 256 k-points, 864-point k-mesh for the density and further k-points of its own for the field's response): 69 s on 4 vCPUs (AMD EPYC).", "pydefect, finite-size charge corrections, 28 runs: 2 to 3 s each on 4 vCPUs, summing to 62 s.", "Its runs, timed or not, include those on the perfect crystal, and any on an element, but not those behind its hull of competing phases."]}}